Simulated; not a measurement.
{"material": "Ni₂Ga₃", "family": "compounds of solder joints and wire bonds", "design": {"compound": "Ni2Ga3", "pad": "Ni", "solder": "Ga"}, "formula": "Ni2Ga3", "started_from": "a measured structure of the plain compound (Zeitschrift für Naturforschung A 2, 177, 1947; Crystallography Open Database 7221118)", "space_group_of_that_start": "P-3m1", "method": "r²SCAN, at 0 K, with the cell and atoms relaxed and without spin–orbit coupling", "check_against_measurements": {"summary": "For plain compounds the change of volume passed its check against diffraction, where differences between two missed by 1.6 percentage points (root mean square, 106 crystals), or 2.1 for those of Fe and Co (19). Differences in the heat missed calorimetry's by 11 kJ for each mole of atoms on 44 crystals, and by 9 on 8 of Fe and Co. Young's modulus was compared with measurements on 15, one of them calculated in another structure, while Fe₃Al, tried later, gave no value. The energy above rivals is unchecked.", "properties": {"change of volume": {"bar": "met", "least_change_taken_as_resolved": "2.2 percentage points"}, "heat of reaction": {"bar": "missed, with an error in a change of 11 kJ for each mole of atoms, against a bar of 8 and 27 for predicting no change", "least_change_taken_as_resolved": "11.1 kJ/mol of atoms"}, "Young's modulus": {"bar": "missed, with an error in a ratio of a factor of 1.33, against a bar of 1.22 and 1.58 for predicting no change", "least_change_taken_as_resolved": "34%"}}}, "warnings": "The compound is in the lowest of the ordered structures that were tried, which isn't always the one that is known, and it may form only when hot or under pressure. Most measured compounds of Cu, Ni, Fe and Co give out more heat than is calculated, so a positive heat needn't mean that one doesn't form. The rivals are the elements and a list of binary compounds, calculated in the same way, with no solid solutions or ternary compounds. Phonons aren't tested.", "volume_change_on_forming_from_the_solid_elements_percent": -13.6, "heat_of_formation_kJ_per_mole_of_atoms": -41.22, "energy_above_its_rivals_kJ_per_mole_of_atoms": -4.0, "rivals_lowest_mixture_by_shares_of_the_atoms": {"Ni3Ga4": 0.778, "Ni3Ga7": 0.222}, "largest_move_of_an_atom_on_relaxing_angstrom": 0.08, "largest_strain_of_the_cells_shape_percent": 0.0, "passes_the_test_of_stability": true, "test_of_stability": "On relaxing, no atom moves by over 0.6 Å and the cell's shape strains by at most 12%. The crystal also lies at most 5 kJ for each mole of atoms above its rivals, or, if the compound without additives already lies above its own rivals, at most 5 kJ more than that.", "volume_cubic_angstrom_per_atom": 13.583, "density_g_per_cm3": 7.984, "structure_before_relaxing": {"cell_angstrom": [[4.05, 0.0, 0.0], [-2.025, 3.5074, 0.0], [0.0, 0.0, 4.89]], "symbols": ["Ni", "Ni", "Ga", "Ga", "Ga"], "fractional_positions": [[0.33333, 0.66667, 0.138], [0.66667, 0.33333, 0.862], [0.0, 0.0, 0.0], [0.33333, 0.66667, 0.625], [0.66667, 0.33333, 0.375]]}, "structure_after_relaxing": {"cell_angstrom": [[4.0207, 0.0, -0.0], [-2.0104, 3.482, 0.0], [0.0, -0.0, 4.851]], "symbols": ["Ni", "Ni", "Ga", "Ga", "Ga"], "fractional_positions": [[0.33333, 0.66667, 0.14197], [0.66667, 0.33333, 0.85803], [0.0, 0.0, 0.0], [0.33333, 0.66667, 0.64052], [0.66667, 0.33333, 0.35948]]}, "hill_moduli_GPa": {"young": 196.0, "bulk": 144.0, "shear": 77.0}, "elastic_constants_in_the_relaxed_structures_axes_GPa": [[238.3, 96.8, 79.8, -4.8, -0.0, -0.0], [96.8, 238.3, 79.8, 4.8, -0.0, -0.0], [79.8, 79.8, 311.4, 0.0, -0.0, -0.0], [-4.8, 4.8, 0.0, 71.5, 0.0, 0.0], [-0.0, -0.0, -0.0, 0.0, 71.5, -4.8], [-0.0, -0.0, -0.0, 0.0, -4.8, 70.7]], "elasticity": "Voigt order xx, yy, zz, yz, xz, xy, with engineering shears, from stresses under strains of about 1% with the atoms relaxed. The moduli are Hill's means for random grains.", "run_times": ["r²SCAN relaxation of the cell, 2 runs (5 atoms): 71 to 117 s each on 4 vCPUs (Intel Xeon).", "r²SCAN relaxation in a strained cell, 4 runs (5 atoms): 91 to 232 s each on 16 vCPUs (AMD EPYC, Intel Xeon).", "r²SCAN relaxation in a strained cell, 2 runs (5 atoms): 58 to 111 s each on 4 vCPUs (AMD EPYC).", "r²SCAN bands in the DFT code (5 atoms): 18 s on 16 vCPUs (Intel Xeon)."]}